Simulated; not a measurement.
{"formula": "MoMn2Co", "space_group": "Fm-3m", "property": "magnetic ground state among collinear orders", "method": {"name": "r²SCAN", "program": "dft", "known_error": "On metals of V to Ni other than oxides and halides in our tests, it told rightly whether a magnet has a net moment or is an antiferromagnet in 82 of 96, made strong magnets' net moments 14% too large on average, and gave moments to 13 of 22 that have no magnetic order. Its competing phases and elements may have used any of our builds. Put on one zero, their energies agreed within 0.13 meV per atom in nine of ten, but about one magnetic run in fifty ended in another state."}, "notes": ["The moments are spins alone, and a site's is that within a sphere whose radius is about 0.4 of its atom's shortest bond.", "The polarisation is averaged over about 0.1 eV.", "Moments that are too large can reverse the polarisation's sign, as they do in iron.", "r²SCAN puts the magnetic metals Cr, Fe and Co too low in energy beside many of their compounds, so one that has been made can seem unstable, most of all where that element is among its competing phases.", "In our tests r²SCAN made most magnetic metals' net moments too large, a few by over half. A weak moment can be several times too large, and even a large one may not be real."], "caution": "Some of these results are doubtful; see the notes after them.", "values": {"magnetic_order": "ferrimagnetic", "kind_of_order_is_decided_in_this_method": true, "net_moment_μB_per_formula_unit": 5.2, "magnetisation_T": 1.19, "site_moments_μB": {"Mo": -1.18, "Mn": 2.73, "Co": 1.49}, "spin_polarisation_at_fermi_level_percent": 29, "list_of_orders": [{"order": "the ground state's order (spins opposed in all of the Mn–Mo pairs at 2.55 Å, none of the Co–Mn pairs at 2.55 Å and none of the Mn–Mn pairs at 2.94 Å)", "energy_meV_per_magnetic_atom": 0}, {"order": "spins opposed in 3/4 of the Mn–Mo pairs at 2.55 Å, half of the Co–Mn pairs at 2.55 Å and half of the Mn–Mn pairs at 2.94 Å (0.5 μB on Mo)", "energy_meV_per_magnetic_atom": 231}, {"order": "spins opposed in half of the Co–Mn pairs at 2.55 Å and 2/3 of the Mn–Mn pairs at 2.94 Å (no moment on Mo)", "energy_meV_per_magnetic_atom": 262}]}, "structure": {"cell": {"a": 5.886}, "sites": [["Mo", "4a", 0, 0, 0], ["Mn", "8c", 0.25, 0.25, 0.25], ["Co", "4b", 0.5, 0.5, 0.5]], "relaxed_in": "r²SCAN", "starting_structure": "a calculated one from the Alexandria database"}, "ground_state": {"method": "r²SCAN", "program": "dft", "energy_above_hull_meV_per_atom": 181}, "notes_on_the_results": {"notes": ["By their coarse meshes of k-points, the list's energies can be several meV off.", "This is the lowest state found from 12 collinear starts. The list's distances and energies, per Mn or Co atom, are from rougher runs with fewer k-points, on the structure relaxed from parallel spins. Some spins of a parallel start turned over by themselves, so there is no relaxed parallel state to compare with. The list leaves out further states, from +374 up."]}}